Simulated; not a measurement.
{"formula": "NbCoRhIr", "space_group": "Pmmm", "property": "altermagnetism and spin splitting", "method": {"name": "r²SCAN", "program": "dft", "known_error": "Its classing of a given order agreed with a second analysis for all 137 antiferromagnets in our tests, so it is as sure as the calculated order and structure."}, "notes": ["The values leave out spin–orbit coupling.", "The remaining notes are on the crystal's structure and ground state.", "r²SCAN puts the magnetic metals Cr, Fe and Co too low in energy beside many of their compounds, so one that has been made can seem unstable, most of all where that element is among its competing phases.", "r²SCAN can give a metal moments that are too large, or that the real one lacks, and can choose the wrong order."], "values": {"is_altermagnet": false, "largest_spin_moment_within_a_sphere_μB": 1.62}, "structure": {"cell": {"a": 3.721, "b": 3.905, "c": 3.855}, "sites": [["Nb", "1a", 0, 0, 0], ["Co", "1g", 0, 0.5, 0.5], ["Rh", "1d", 0.5, 0, 0.5], ["Ir", "1f", 0.5, 0.5, 0]], "relaxed_in": "r²SCAN", "starting_structure": "a calculated one from the Alexandria database"}, "ground_state": {"method": "r²SCAN", "program": "dft", "energy_above_hull_meV_per_atom": 22, "magnetic_order": "antiferromagnetic"}, "notes_on_the_results": {"notes": ["In the calculated order, spins are parallel out to 3.72 Å, and opposed in all of the Co–Co pairs at 3.85 Å and in all at 3.90 Å. The real crystal's pattern can be another.", "It isn't an altermagnet, since a translation takes one spin's atoms to the other's, which makes the two spins' bands the same at every k-point. None of the orders that were searched is one."]}}